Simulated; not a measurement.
{"formula": "La2Pd4In3", "space_group": "Cmce", "property": "electric field gradients and quadrupole couplings", "method": {"name": "r²SCAN", "program": "our DFT code", "known_error": "In our tests on 74 crystals, 83 quadrupole couplings of various elements lay typically 10% from the measured ones, and within 25% four times in five, though small ones can be far off."}, "notes": ["The gradients are for atoms at rest. Vzz is the tensor's principal value of largest size. A coupling is the size of eQVzz/h, for the isotope's tabulated quadrupole moment Q (Stone, IAEA, INDC(NDS)-0833, 2021). A site's number counts its element's sites in the structure's order.", "Spin–orbit coupling is left out, which can move the gradients at and beside In. In our tests it moved some heavy elements' by next to nothing, and Bi's in Bi₂Se₃ by over half."], "caution": "Some of these results are doubtful; see the notes after them.", "structure": {"cell": {"a": 6.12, "b": 17.076, "c": 7.466}, "sites": [["La", "8f", 0, 0.1052, 0.4235], ["Pd", "8e", 0.25, 0.4267, 0.25], ["Pd", "8f", 0, 0.1671, 0.0207], ["In", "4a", 0, 0, 0], ["In", "8e", 0.25, 0.2636, 0.25]], "relaxed_in": "r²SCAN", "starting_structure": "a calculated one from the Alexandria database"}, "values": {"sites": {"La": {"Vzz_1e21_V_per_m2": -5.74, "asymmetry": 0.81, "isotope": "139La", "quadrupole_coupling_size_MHz": 28.6, "highest_NQR_line_MHz": 5.7}, "Pd1": {"Vzz_1e21_V_per_m2": 17.2, "asymmetry": 0.02, "isotope": "105Pd", "quadrupole_coupling_size_MHz": 275, "highest_NQR_line_MHz": 82.4}, "Pd2": {"Vzz_1e21_V_per_m2": -3.56, "asymmetry": 0.65, "isotope": "105Pd", "quadrupole_coupling_size_MHz": 56.7, "highest_NQR_line_MHz": 15.9}, "In1": {"Vzz_1e21_V_per_m2": 7.83, "asymmetry": 0.58, "Vzz_axis": "at 81° to its shortest bond (to Pd)", "isotope": "115In", "quadrupole_coupling_size_MHz": 146, "highest_NQR_line_MHz": 23.7}, "In2": {"Vzz_1e21_V_per_m2": -6.48, "asymmetry": 0.56, "Vzz_axis": "along b (towards a neighbouring Pd)", "isotope": "115In", "quadrupole_coupling_size_MHz": 121, "highest_NQR_line_MHz": 19.6}}}, "ground_state": {"method": "r²SCAN", "program": "our DFT code", "energy_above_hull_meV_per_atom": 34, "magnetic_order": "none"}, "notes_on_the_results": {"notes": ["By Löwdin's projections, In1's p orbital along the axis of Vzz holds 0.76 electrons, and the two across it 0.83 each on average; In2's p orbital along the axis of Vzz holds 0.78 electrons, and the two across it 0.70 each on average. These counts move charge from anions to cations, so they compare only between sites with like neighbours, and to about 0.03 electron. In our tests an imbalance of under 0.2 electron followed the gradient poorly.", "The gradient at Pd1 and Pd2 is what is left of large parts that cancel. In our repeats of gradients over 0.3 × 10²¹ V/m² that passed our other checks, our DFT code's and VASP's sizes differed by over a quarter at 3 of 36 sites of Pd and 12 of 55 of Pt.", "At La, Pd1 and Pd2, a coarser mesh of k-points may change the gradient by up to a quarter, or by 0.04 × 10²¹ V/m² where it is small.", "Where the asymmetry is near 1, Vzz's sign and axis say little."]}, "run_times": {"this_property": ["Our DFT code, r²SCAN single point with electric field gradients, 2 runs (18 atoms): 21 s (480 k-points) and 25 s (216 k-points) on 16 vCPUs.", "Our DFT code, r²SCAN single point (18 atoms, 216 k-points): 30 s on 16 vCPUs (AMD EPYC).", "Together these used 20 vCPU-minutes."]}}